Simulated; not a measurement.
{"formula": "Mg2CdZnSe4", "space_group": "I-42m", "property": "point defect", "of": {"defect": "In on Cd's site"}, "method": {"name": "DD-RSH-CAM supercell at one k-point, with the atoms held where r²SCAN+rVV10 left them after a search in PBEsol, and corrected for its size", "program": "VASP 6.6.1, with our DFT code for the band gap and the permittivities, and pydefect 0.10.1 for the correction", "known_error": "Seventeen donors' levels were 0.19 eV from measured ones on average, but the six deeper than 0.1 eV were 0.4 off and the worst 1.7."}, "notes": ["Charges from +1 to −1 were calculated, in a supercell of 48 atoms whose images lie 11.0 Å apart. There, at one mean-value k-point, away from Γ, VASP relaxed ten defect structures with PBEsol, and then, with r²SCAN+rVV10, the best at each charge that the defect held. A relaxation stops, often at its first step in the second functional, once it is predicted to gain under 4 meV more in the first or 8 meV in the second, and that gain is counted. One that runs out of steps may have up to 50 meV left. The size correction (after Kumagai and Oba) uses a static permittivity of 7.9 to 8.1 by axis.", "VASP then ran DD-RSH-CAM on four of the defect's structures and on the perfect cell, with the atoms held. Those are the states that were stable in r²SCAN or might become so, and the hybrid hasn't tested any other charge. The valence-band top is the perfect cell's highest level, moved by r²SCAN's step from its k-point to the true top, and the gap of 3.5 eV is DD-RSH-CAM's by our DFT code. DD-RSH-CAM's share of exact exchange falls from 100% at short range to 19% at long range, which is the inverse of the crystal's electronic permittivity, and is half way between at 0.4 Å.", "Only the nearest neighbours are listed, so longer bonds may be left out.", "The remaining notes are on the crystal's structure and ground state.", "The gap in r²SCAN+rVV10 is typically 20 to 30% too narrow, by our tests."], "caution": "Some of these results are doubtful; see the notes after them.", "values": {"host_band_gap_eV": 3.45, "stable_charges": null, "transition_levels": [{"charges": "+1/0", "above_valence_band_eV": null, "below_conduction_band_eV": null}, {"charges": "0/-1", "above_valence_band_eV": null, "below_conduction_band_eV": null}]}, "structure": {"cell": {"a": 5.918, "c": 11.706}, "sites": [["Mg", "4d", 0, 0.5, 0.25], ["Cd", "2a", 0, 0, 0], ["Zn", "2b", 0, 0, 0.5], ["Se", "8i", 0.2359, 0.2359, 0.3755]], "relaxed_in": "r²SCAN+rVV10", "starting_structure": "a calculated one from the Alexandria database"}, "ground_state": {"method": "r²SCAN+rVV10", "program": "our DFT code", "energy_above_hull_meV_per_atom": 20, "magnetic_order": "none"}, "notes_on_the_results": {"notes": ["As the Fermi level rises through the gap, the defect's charge seems to go from +1 to 0, then −1. (+1/0) isn't settled: at a charge of 0, the study in r²SCAN, with self-interaction taken out, traps its electron, and the hybrid binds it less than that study does, and by under 0.6 eV if at all, on a structure from that study. Whatever that state's energy, the charges +1 and −1 cross 3.30 eV above the valence-band top and 0.16 eV below the conduction-band bottom, so the donor level is at least that deep. (0/−1) isn't settled: at a charge of 0, the study in r²SCAN, with self-interaction taken out, traps its electron, and the hybrid binds it less than that study does, and by under 0.6 eV if at all, on a structure from that study. The charge of −1 may not be stable at all, since the state at a charge of 0 may lie lower.", "Counting from the valence-band top, the study from r²SCAN+rVV10's energies, in HSE06's gap of 2.7 eV, has (+1/0) at 2.25 eV. That puts (+1/0) 0.47 eV below HSE06's conduction-band bottom. That study's energy at a charge of 0 isn't plain r²SCAN's, whose self-interaction tends to spread a carrier. The trapped electron's energy is taken from its orbital, as calculated in the same structure without that carrier. Not all of that study's levels are settled.", "At a charge of +1, it has 4 Se at 2.59 Å, where Cd had 4 Se at 2.65 Å. At a charge of −1, it has 4 Se at 2.87 to 3.14 Å and 2 Mg at 3.33 to 3.40 Å, where Cd had 4 Se at 2.65 Å, and lies 0.9 Å off the site.", "With self-interaction taken out, the study in r²SCAN traps an electron 0.47 eV from the conduction-band bottom, at a charge of 0. Methods can differ by half an eV or more on such a carrier, even on one structure.", "These further numbers aren't settled. A state at a charge of 0 isn't counted, since a carrier is bound less than in r²SCAN with its self-interaction taken out. If it is counted, then by DD-RSH-CAM's own states, at +1, 0 and −1, (+1/0) lies 0.26 eV below the conduction-band bottom, and (0/−1) lies 0.06 eV below the conduction-band bottom.", "No starting structure put a second electron into the first one's distortion, so a state with two may lie lower than any here, which would deepen its level or add one."]}, "run_times": {"this_property": ["Our DFT code, r²SCAN DFPT permittivity and Born charges with their ground state (8 atoms, 75 k-points, further k-points of its own for the field's response): 45 s on 4 vCPUs (AMD EPYC).", "Our DFT code, RPA@r²SCAN dielectric matrix at one q-point with its ground state (8 atoms, 4 k-points, 855 empty bands, 150 eV screening cutoff): 15 s on 16 vCPUs (AMD EPYC).", "Our DFT code, DD-RSH-CAM single point (8 atoms, 75 k-points): 25 s on 16 vCPUs (AMD EPYC 9R45).", "Our DFT code, r²SCAN single point, 2 runs (8 atoms): 6 s (75 k-points) and 11 s (200 k-points) on 4 vCPUs.", "Our DFT code, r²SCAN single point with band energies, 3 runs (8 atoms): from 5 s (75 k-points, bands at 3 k-points) to 17 s (75 k-points, bands at 49 k-points) on 4 vCPUs, summing to 30 s.", "Our DFT code, HSE06 single point (8 atoms, 75 k-points): 55 s on 16 vCPUs (AMD EPYC).", "Our DFT code, r²SCAN DFPT Γ-point phonons, permittivity and Born charges with their ground state (8 atoms, 75 k-points, further k-points of its own for the field's response): 23 s on 16 vCPUs (AMD EPYC).", "pydefect, finite-size charge corrections, 15 runs: 2 to 4 s each on 4 vCPUs (AMD EPYC), summing to 42 s.", "Its runs, timed or not, include those on the perfect crystal, and the semilocal search for the defect's structures."]}}